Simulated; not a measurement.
{"formula": "Ti2PdAl3", "space_group": "P6_3/mmc", "property": "magnetic moments under pressure", "method": {"name": "r²SCAN, from cells of slightly less and more volume with the shape and atoms relaxed, at 0 K", "program": "dft", "known_error": "In our tests of r²SCAN on three strongly magnetic metals, the net moment's fall with pressure was within 12% of the measured one in two of them, but three times too small in YFe₂, and in 29 crystals whose d ln m/d ln V was 1 or more, another meta-GGA found no magnetic order in half, and typically differed by a factor of two in the rest."}, "notes": ["The remaining notes are on the crystal's structure and ground state.", "r²SCAN can give a metal moments that are too large, or that the real one lacks, and can choose the wrong order."], "values": {"log_moment_slope_with_log_volume": 1.44, "hydrostatic_bulk_modulus_GPa": 131}, "structure": {"cell": {"a": 5.205, "c": 8.049}, "sites": [["Ti", "4f", "1/3", "2/3", 0.0685], ["Pd", "2a", 0, 0, 0], ["Al", "6h", 0.8295, 0.659, 0.25]], "relaxed_in": "r²SCAN", "starting_structure": "a calculated one from the Alexandria database"}, "ground_state": {"method": "r²SCAN", "program": "dft", "energy_above_hull_meV_per_atom": 0, "magnetic_order": "ferromagnetic"}, "notes_on_the_results": {"notes": ["With 2% less and more volume (steps of 0.02 in ln V), and the shape and atoms relaxed, in the same magnetic order, the pressure changes by +2.74 and −2.51 GPa, which is a bulk modulus of 131 GPa. Each 1% of volume changes a by 0.36% and c by 0.29%.", "The integral of the spin density's size, which is 0.48 μB per atom, changes by −2.89% when squeezed and by +2.88% when stretched, so d ln m/d ln V is 1.44. The net moment changes by −0.066 and +0.065 μB per formula unit."]}, "run_times": {"this_property": ["r²SCAN relaxation in a fixed cell, 5 runs (12 atoms, 600 k-points, spin-polarised): from 14 s (2 steps) to 23 s (3 steps) on 16 vCPUs (AMD EPYC), summing to 91 s."]}}